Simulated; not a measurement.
{"series": "on several surfaces: VOCl₃ binds at X–H and loses Cl as HCl", "what_changes": "the surface", "about": "These values are gathered from the members' own records, and the series may have further members that aren't given here. A pair of members is compared in the methods that have both. The methods disagree on it if two put it in opposite orders, each by more than any stated margin, and it's otherwise too close to tell if one is within that margin. Signs are counted likewise. A percentage is null where the mean size is within the margin. Agreement between methods doesn't show that they're right.", "quantities": [{"quantity": "the barrier from the lowest earlier minimum on the surface to the saddle, in eV", "methods_and_checks": [{"for": ["Si(100)-(2×1), with one H on each dimer atom"], "about": "Plane-wave PAW DFT on slabs in the DFT code, with no zero-point terms. A learned potential proposed the structures, r²SCAN+rVV10 converged them, and any other method is a single point on those. This sort of step hasn't been checked against measurements. Where 17 of our saddles' energies from the gas were set against experiments, mostly for small molecules on silicon and metals, r²SCAN+rVV10 was off by 0.38 eV on average (70% of their mean size), and too low in 16. On the same structures the error was 0.30 eV (55%) in rev-vdW-DF2, 0.28 eV (51%) in RPBE. RPBE has no dispersion term, so can put a state that dispersion binds, as it does a large adsorbed molecule, far too high. The methods' agreement is therefore also counted without it. A value “on a cluster” is a hybrid's on the slab, corrected to the named method on a cluster that is cut from it, and so isn't independent of that hybrid's."}, {"for": ["hydroxylated monoclinic HfO₂(-111), with 2.3 terminal OH and 2.3 bridging OH per nm²", "hydroxylated α-Al₂O₃(0001), with 15.3 bridging OH per nm²"], "about": "Plane-wave PAW DFT on slabs in the DFT code, with no zero-point terms. A learned potential proposed the structures, r²SCAN+rVV10 converged them, and any other method is a single point on those. This sort of step missed our check against measurements. Against 4 measured apparent activation energies, of silanes with silica's OH and of water with Al–CH₃, with zero-point terms added, r²SCAN+rVV10 was off by 0.27 eV on average (31% of their mean size), and too low in 2. On the same structures the error was 0.26 eV (30%) in HSE06-D3(BJ), 0.28 eV (33%) in rev-vdW-DF2, 0.48 eV (56%) in RPBE. Of 5 differences over 0.3 eV between those cases, r²SCAN+rVV10 had the right sign in 3, and was off by 0.45 eV (55%) on average. One reference was measured in supercritical CO₂, and one is our slope through two measured rates. No barrier of a metal precursor, or on a nitride, was checked. As a rough test of energies, one molecule's ligand exchanges in r²SCAN+rVV10 released this share of a whole cycle's measured heat, which includes the film's condensation: 72% for Al₂O₃. RPBE has no dispersion term, so can put a state that dispersion binds, as it does a large adsorbed molecule, far too high. The methods' agreement is therefore also counted without it."}, {"for": ["α-cristobalite SiO₂(101) with 4.9 single silanols per nm²", "β-Si₃N₄(0001) with 6.0 NH₂ and 6.0 NH per nm²"], "about": "Plane-wave PAW DFT on slabs in the DFT code, with no zero-point terms. A learned potential proposed the structures, r²SCAN+rVV10 converged them, and any other method is a single point on those. This sort of step missed our check against measurements. Against 4 measured apparent activation energies, of silanes with silica's OH and of water with Al–CH₃, with zero-point terms added, r²SCAN+rVV10 was off by 0.27 eV on average (31% of their mean size), and too low in 2. On the same structures the error was 0.26 eV (30%) in HSE06-D3(BJ), 0.28 eV (33%) in rev-vdW-DF2, 0.48 eV (56%) in RPBE. Of 5 differences over 0.3 eV between those cases, r²SCAN+rVV10 had the right sign in 3, and was off by 0.45 eV (55%) on average. One reference was measured in supercritical CO₂, and one is our slope through two measured rates. No barrier of a metal precursor, or on a nitride, was checked. As a rough test of energies, one molecule's ligand exchanges in r²SCAN+rVV10 released this share of a whole cycle's measured heat, which includes the film's condensation: 72% for Al₂O₃. RPBE has no dispersion term, so can put a state that dispersion binds, as it does a large adsorbed molecule, far too high. The methods' agreement is therefore also counted without it. A value “on a cluster” is a hybrid's on the slab, corrected to the named method on a cluster that is cut from it, and so isn't independent of that hybrid's."}], "members": [{"member": "Si(100)-(2×1), with one H on each dimer atom", "note": "Its own record lists a doubt.", "r²SCAN+rVV10": 1.37, "HSE06-D3(BJ)": 1.25, "rev-vdW-DF2": 1.35, "RPBE": 1.64, "ωB97M-V on a cluster": 1.42}, {"member": "hydroxylated monoclinic HfO₂(-111), with 2.3 terminal OH and 2.3 bridging OH per nm²", "note": "Only a part of the step has a saddle."}, {"member": "hydroxylated α-Al₂O₃(0001), with 15.3 bridging OH per nm²", "note": "Its own record lists a doubt. Its path starts with one bond already parted, for which no saddle was located. Its largest rise ends at a product far above its lowest.", "r²SCAN+rVV10": 0.29, "HSE06-D3(BJ)": 0.31, "rev-vdW-DF2": 0.29, "RPBE": 0.17, "ωB97M-V": 0.32}, {"member": "α-cristobalite SiO₂(101) with 4.9 single silanols per nm²", "r²SCAN+rVV10": 0.58, "HSE06-D3(BJ)": 0.53, "rev-vdW-DF2": 0.52, "RPBE": 0.46, "ωB97M-V": 0.62}, {"member": "β-Si₃N₄(0001) with 6.0 NH₂ and 6.0 NH per nm²", "r²SCAN+rVV10": 0.48, "HSE06-D3(BJ)": 0.48, "rev-vdW-DF2": 0.47, "RPBE": 0.59, "ωB97M-V on a cluster": 0.59}], "agreement": {"margin": 0.03, "all methods but RPBE and ωB97M-V on a cluster": {"on_each_member's_sign": {"agree": 4, "disagree": 0}, "on_each_pair's_order": {"agree": 6, "disagree": 0}}, "all methods": {"on_each_member's_sign": {"agree": 4, "disagree": 0}, "on_each_pair's_order": {"agree": 5, "disagree": 1}}, "HSE06-D3(BJ) against r²SCAN+rVV10": {"on_each_member's_sign": {"agree": 4, "disagree": 0}, "on_each_pair's_order": {"agree": 6, "disagree": 0}, "mean_difference": -0.0375, "mean_absolute_difference_as_percent_of_the_mean_size": 7.0, "mean_absolute_difference_in_changes_between_members_as_percent_of_their_mean_size": 14.1}, "rev-vdW-DF2 against r²SCAN+rVV10": {"on_each_member's_sign": {"agree": 4, "disagree": 0}, "on_each_pair's_order": {"agree": 6, "disagree": 0}, "mean_difference": -0.0225, "mean_absolute_difference_as_percent_of_the_mean_size": 3.3, "mean_absolute_difference_in_changes_between_members_as_percent_of_their_mean_size": 5.7}, "ωB97M-V against r²SCAN+rVV10": {"on_each_member's_sign": {"agree": 2, "disagree": 0}, "on_each_pair's_order": {"agree": 1, "disagree": 0}, "mean_difference": 0.035, "mean_absolute_difference_as_percent_of_the_mean_size": 8.0, "mean_absolute_difference_in_changes_between_members_as_percent_of_their_mean_size": 3.4}, "RPBE against r²SCAN+rVV10": {"on_each_member's_sign": {"agree": 4, "disagree": 0}, "on_each_pair's_order": {"agree": 5, "disagree": 1}, "mean_difference": 0.035, "mean_absolute_difference_as_percent_of_the_mean_size": 22.8, "mean_absolute_difference_in_changes_between_members_as_percent_of_their_mean_size": 41.9}, "ωB97M-V on a cluster against r²SCAN+rVV10": {"on_each_member's_sign": {"agree": 2, "disagree": 0}, "on_each_pair's_order": {"agree": 1, "disagree": 0}, "mean_difference": 0.08, "mean_absolute_difference_as_percent_of_the_mean_size": 8.6, "mean_absolute_difference_in_changes_between_members_as_percent_of_their_mean_size": 6.7}}}, {"quantity": "the largest rise on the whole way from the reactants to the products, any desorption included, in eV", "methods_and_checks": [{"for": ["Si(100)-(2×1), with one H on each dimer atom"], "about": "Plane-wave PAW DFT on slabs in the DFT code, with no zero-point terms. A learned potential proposed the structures, r²SCAN+rVV10 converged them, and any other method is a single point on those. This sort of step hasn't been checked against measurements. Where 17 of our saddles' energies from the gas were set against experiments, mostly for small molecules on silicon and metals, r²SCAN+rVV10 was off by 0.38 eV on average (70% of their mean size), and too low in 16. On the same structures the error was 0.30 eV (55%) in rev-vdW-DF2, 0.28 eV (51%) in RPBE. RPBE has no dispersion term, so can put a state that dispersion binds, as it does a large adsorbed molecule, far too high. The methods' agreement is therefore also counted without it. A value “on a cluster” is a hybrid's on the slab, corrected to the named method on a cluster that is cut from it, and so isn't independent of that hybrid's."}, {"for": ["hydroxylated monoclinic HfO₂(-111), with 2.3 terminal OH and 2.3 bridging OH per nm²", "hydroxylated α-Al₂O₃(0001), with 15.3 bridging OH per nm²"], "about": "Plane-wave PAW DFT on slabs in the DFT code, with no zero-point terms. A learned potential proposed the structures, r²SCAN+rVV10 converged them, and any other method is a single point on those. This sort of step missed our check against measurements. Against 4 measured apparent activation energies, of silanes with silica's OH and of water with Al–CH₃, with zero-point terms added, r²SCAN+rVV10 was off by 0.27 eV on average (31% of their mean size), and too low in 2. On the same structures the error was 0.26 eV (30%) in HSE06-D3(BJ), 0.28 eV (33%) in rev-vdW-DF2, 0.48 eV (56%) in RPBE. Of 5 differences over 0.3 eV between those cases, r²SCAN+rVV10 had the right sign in 3, and was off by 0.45 eV (55%) on average. One reference was measured in supercritical CO₂, and one is our slope through two measured rates. No barrier of a metal precursor, or on a nitride, was checked. As a rough test of energies, one molecule's ligand exchanges in r²SCAN+rVV10 released this share of a whole cycle's measured heat, which includes the film's condensation: 72% for Al₂O₃. RPBE has no dispersion term, so can put a state that dispersion binds, as it does a large adsorbed molecule, far too high. The methods' agreement is therefore also counted without it."}, {"for": ["α-cristobalite SiO₂(101) with 4.9 single silanols per nm²", "β-Si₃N₄(0001) with 6.0 NH₂ and 6.0 NH per nm²"], "about": "Plane-wave PAW DFT on slabs in the DFT code, with no zero-point terms. A learned potential proposed the structures, r²SCAN+rVV10 converged them, and any other method is a single point on those. This sort of step missed our check against measurements. Against 4 measured apparent activation energies, of silanes with silica's OH and of water with Al–CH₃, with zero-point terms added, r²SCAN+rVV10 was off by 0.27 eV on average (31% of their mean size), and too low in 2. On the same structures the error was 0.26 eV (30%) in HSE06-D3(BJ), 0.28 eV (33%) in rev-vdW-DF2, 0.48 eV (56%) in RPBE. Of 5 differences over 0.3 eV between those cases, r²SCAN+rVV10 had the right sign in 3, and was off by 0.45 eV (55%) on average. One reference was measured in supercritical CO₂, and one is our slope through two measured rates. No barrier of a metal precursor, or on a nitride, was checked. As a rough test of energies, one molecule's ligand exchanges in r²SCAN+rVV10 released this share of a whole cycle's measured heat, which includes the film's condensation: 72% for Al₂O₃. RPBE has no dispersion term, so can put a state that dispersion binds, as it does a large adsorbed molecule, far too high. The methods' agreement is therefore also counted without it. A value “on a cluster” is a hybrid's on the slab, corrected to the named method on a cluster that is cut from it, and so isn't independent of that hybrid's."}], "members": [{"member": "Si(100)-(2×1), with one H on each dimer atom", "note": "Its own record lists a doubt.", "r²SCAN+rVV10": 1.37, "HSE06-D3(BJ)": 1.25, "rev-vdW-DF2": 1.35, "RPBE": 1.95, "ωB97M-V on a cluster": 1.42}, {"member": "hydroxylated monoclinic HfO₂(-111), with 2.3 terminal OH and 2.3 bridging OH per nm²", "note": "Its own record lists a doubt. Its largest rise ends at a product far above its lowest.", "r²SCAN+rVV10": 0.62, "HSE06-D3(BJ)": 0.63, "rev-vdW-DF2": 0.57, "RPBE": 0.4, "ωB97M-V": 0.56}, {"member": "hydroxylated α-Al₂O₃(0001), with 15.3 bridging OH per nm²", "note": "Its own record lists a doubt. Its path starts with one bond already parted, for which no saddle was located. Its largest rise ends at a product far above its lowest.", "r²SCAN+rVV10": 0.62, "HSE06-D3(BJ)": 0.61, "rev-vdW-DF2": 0.57, "RPBE": 0.62, "ωB97M-V": 0.49}, {"member": "α-cristobalite SiO₂(101) with 4.9 single silanols per nm²", "r²SCAN+rVV10": 0.58, "HSE06-D3(BJ)": 0.53, "rev-vdW-DF2": 0.52, "RPBE": 0.89, "ωB97M-V": 0.62}, {"member": "β-Si₃N₄(0001) with 6.0 NH₂ and 6.0 NH per nm²", "r²SCAN+rVV10": 0.66, "HSE06-D3(BJ)": 0.58, "rev-vdW-DF2": 0.51, "RPBE": 0.71, "ωB97M-V on a cluster": 0.59}], "agreement": {"margin": 0.03, "all methods but RPBE and ωB97M-V on a cluster": {"on_each_member's_sign": {"agree": 5, "disagree": 0}, "on_each_pair's_order": {"agree": 4, "disagree": 4, "too_close_to_tell": 2}}, "all methods": {"on_each_member's_sign": {"agree": 5, "disagree": 0}, "on_each_pair's_order": {"agree": 4, "disagree": 6}}, "HSE06-D3(BJ) against r²SCAN+rVV10": {"on_each_member's_sign": {"agree": 5, "disagree": 0}, "on_each_pair's_order": {"agree": 7, "disagree": 1, "too_close_to_tell": 2}, "mean_difference": -0.05, "mean_absolute_difference_as_percent_of_the_mean_size": 7.0, "mean_absolute_difference_in_changes_between_members_as_percent_of_their_mean_size": 20.4}, "rev-vdW-DF2 against r²SCAN+rVV10": {"on_each_member's_sign": {"agree": 5, "disagree": 0}, "on_each_pair's_order": {"agree": 6, "disagree": 2, "too_close_to_tell": 2}, "mean_difference": -0.066, "mean_absolute_difference_as_percent_of_the_mean_size": 8.6, "mean_absolute_difference_in_changes_between_members_as_percent_of_their_mean_size": 16.7}, "ωB97M-V against r²SCAN+rVV10": {"on_each_member's_sign": {"agree": 3, "disagree": 0}, "on_each_pair's_order": {"agree": 0, "disagree": 2, "too_close_to_tell": 1}, "mean_difference": -0.05, "mean_absolute_difference_as_percent_of_the_mean_size": 12.6, "mean_absolute_difference_in_changes_between_members_as_percent_of_their_mean_size": null}, "RPBE against r²SCAN+rVV10": {"on_each_member's_sign": {"agree": 5, "disagree": 0}, "on_each_pair's_order": {"agree": 6, "disagree": 3, "too_close_to_tell": 1}, "mean_difference": 0.144, "mean_absolute_difference_as_percent_of_the_mean_size": 30.1, "mean_absolute_difference_in_changes_between_members_as_percent_of_their_mean_size": 117.9}, "ωB97M-V on a cluster against r²SCAN+rVV10": {"on_each_member's_sign": {"agree": 2, "disagree": 0}, "on_each_pair's_order": {"agree": 1, "disagree": 0}, "mean_difference": -0.01, "mean_absolute_difference_as_percent_of_the_mean_size": 5.9, "mean_absolute_difference_in_changes_between_members_as_percent_of_their_mean_size": 16.9}}}, {"quantity": "the saddle's energy from the gas, in eV", "methods_and_checks": [{"for": ["Si(100)-(2×1), with one H on each dimer atom"], "about": "Plane-wave PAW DFT on slabs in the DFT code, with no zero-point terms. A learned potential proposed the structures, r²SCAN+rVV10 converged them, and any other method is a single point on those. This sort of step hasn't been checked against measurements. Where 17 of our saddles' energies from the gas were set against experiments, mostly for small molecules on silicon and metals, r²SCAN+rVV10 was off by 0.38 eV on average (70% of their mean size), and too low in 16. On the same structures the error was 0.30 eV (55%) in rev-vdW-DF2, 0.28 eV (51%) in RPBE. RPBE has no dispersion term, so can put a state that dispersion binds, as it does a large adsorbed molecule, far too high. The methods' agreement is therefore also counted without it. A value “on a cluster” is a hybrid's on the slab, corrected to the named method on a cluster that is cut from it, and so isn't independent of that hybrid's."}, {"for": ["hydroxylated monoclinic HfO₂(-111), with 2.3 terminal OH and 2.3 bridging OH per nm²", "hydroxylated α-Al₂O₃(0001), with 15.3 bridging OH per nm²"], "about": "Plane-wave PAW DFT on slabs in the DFT code, with no zero-point terms. A learned potential proposed the structures, r²SCAN+rVV10 converged them, and any other method is a single point on those. This sort of step missed our check against measurements. Against 4 measured apparent activation energies, of silanes with silica's OH and of water with Al–CH₃, with zero-point terms added, r²SCAN+rVV10 was off by 0.27 eV on average (31% of their mean size), and too low in 2. On the same structures the error was 0.26 eV (30%) in HSE06-D3(BJ), 0.28 eV (33%) in rev-vdW-DF2, 0.48 eV (56%) in RPBE. Of 5 differences over 0.3 eV between those cases, r²SCAN+rVV10 had the right sign in 3, and was off by 0.45 eV (55%) on average. One reference was measured in supercritical CO₂, and one is our slope through two measured rates. No barrier of a metal precursor, or on a nitride, was checked. As a rough test of energies, one molecule's ligand exchanges in r²SCAN+rVV10 released this share of a whole cycle's measured heat, which includes the film's condensation: 72% for Al₂O₃. RPBE has no dispersion term, so can put a state that dispersion binds, as it does a large adsorbed molecule, far too high. The methods' agreement is therefore also counted without it."}, {"for": ["α-cristobalite SiO₂(101) with 4.9 single silanols per nm²", "β-Si₃N₄(0001) with 6.0 NH₂ and 6.0 NH per nm²"], "about": "Plane-wave PAW DFT on slabs in the DFT code, with no zero-point terms. A learned potential proposed the structures, r²SCAN+rVV10 converged them, and any other method is a single point on those. This sort of step missed our check against measurements. Against 4 measured apparent activation energies, of silanes with silica's OH and of water with Al–CH₃, with zero-point terms added, r²SCAN+rVV10 was off by 0.27 eV on average (31% of their mean size), and too low in 2. On the same structures the error was 0.26 eV (30%) in HSE06-D3(BJ), 0.28 eV (33%) in rev-vdW-DF2, 0.48 eV (56%) in RPBE. Of 5 differences over 0.3 eV between those cases, r²SCAN+rVV10 had the right sign in 3, and was off by 0.45 eV (55%) on average. One reference was measured in supercritical CO₂, and one is our slope through two measured rates. No barrier of a metal precursor, or on a nitride, was checked. As a rough test of energies, one molecule's ligand exchanges in r²SCAN+rVV10 released this share of a whole cycle's measured heat, which includes the film's condensation: 72% for Al₂O₃. RPBE has no dispersion term, so can put a state that dispersion binds, as it does a large adsorbed molecule, far too high. The methods' agreement is therefore also counted without it. A value “on a cluster” is a hybrid's on the slab, corrected to the named method on a cluster that is cut from it, and so isn't independent of that hybrid's."}], "members": [{"member": "Si(100)-(2×1), with one H on each dimer atom", "note": "Its own record lists a doubt.", "r²SCAN+rVV10": 0.99, "HSE06-D3(BJ)": 0.73, "rev-vdW-DF2": 0.98, "RPBE": 1.95, "ωB97M-V on a cluster": 0.93}, {"member": "hydroxylated monoclinic HfO₂(-111), with 2.3 terminal OH and 2.3 bridging OH per nm²", "note": "Only a part of the step has a saddle."}, {"member": "hydroxylated α-Al₂O₃(0001), with 15.3 bridging OH per nm²", "note": "Its own record lists a doubt. Its path starts with one bond already parted, for which no saddle was located. Its largest rise ends at a product far above its lowest.", "r²SCAN+rVV10": -0.69, "HSE06-D3(BJ)": -0.83, "rev-vdW-DF2": -0.58, "RPBE": 0.62, "ωB97M-V": -0.54}, {"member": "α-cristobalite SiO₂(101) with 4.9 single silanols per nm²", "r²SCAN+rVV10": 0.05, "HSE06-D3(BJ)": -0.03, "rev-vdW-DF2": 0.15, "RPBE": 0.89, "ωB97M-V": 0.13}, {"member": "β-Si₃N₄(0001) with 6.0 NH₂ and 6.0 NH per nm²", "r²SCAN+rVV10": -0.55, "HSE06-D3(BJ)": -0.69, "rev-vdW-DF2": -0.39, "RPBE": 0.71, "ωB97M-V on a cluster": -0.52}], "agreement": {"margin": 0.03, "all methods but RPBE and ωB97M-V on a cluster": {"on_each_member's_sign": {"agree": 3, "disagree": 0, "too_close_to_tell": 1}, "on_each_pair's_order": {"agree": 6, "disagree": 0}}, "all methods": {"on_each_member's_sign": {"agree": 1, "disagree": 2, "too_close_to_tell": 1}, "on_each_pair's_order": {"agree": 6, "disagree": 0}}, "HSE06-D3(BJ) against r²SCAN+rVV10": {"on_each_member's_sign": {"agree": 3, "disagree": 0, "too_close_to_tell": 1}, "on_each_pair's_order": {"agree": 6, "disagree": 0}, "mean_difference": -0.155, "mean_absolute_difference_as_percent_of_the_mean_size": 27.2, "mean_absolute_difference_in_changes_between_members_as_percent_of_their_mean_size": 9.6}, "rev-vdW-DF2 against r²SCAN+rVV10": {"on_each_member's_sign": {"agree": 4, "disagree": 0}, "on_each_pair's_order": {"agree": 6, "disagree": 0}, "mean_difference": 0.09, "mean_absolute_difference_as_percent_of_the_mean_size": 16.7, "mean_absolute_difference_in_changes_between_members_as_percent_of_their_mean_size": 9.2}, "ωB97M-V against r²SCAN+rVV10": {"on_each_member's_sign": {"agree": 2, "disagree": 0}, "on_each_pair's_order": {"agree": 1, "disagree": 0}, "mean_difference": 0.115, "mean_absolute_difference_as_percent_of_the_mean_size": 31.1, "mean_absolute_difference_in_changes_between_members_as_percent_of_their_mean_size": 9.5}, "RPBE against r²SCAN+rVV10": {"on_each_member's_sign": {"agree": 2, "disagree": 2}, "on_each_pair's_order": {"agree": 6, "disagree": 0}, "mean_difference": 1.09, "mean_absolute_difference_as_percent_of_the_mean_size": 191.7, "mean_absolute_difference_in_changes_between_members_as_percent_of_their_mean_size": 30.3}, "ωB97M-V on a cluster against r²SCAN+rVV10": {"on_each_member's_sign": {"agree": 2, "disagree": 0}, "on_each_pair's_order": {"agree": 1, "disagree": 0}, "mean_difference": -0.015, "mean_absolute_difference_as_percent_of_the_mean_size": 5.8, "mean_absolute_difference_in_changes_between_members_as_percent_of_their_mean_size": 5.8}}}, {"quantity": "the adsorption energy, in eV", "methods_and_checks": [{"for": ["Si(100)-(2×1), with one H on each dimer atom"], "about": "Plane-wave PAW DFT on slabs in the DFT code, with no zero-point terms. A learned potential proposed the structures, r²SCAN+rVV10 converged them, and any other method is a single point on those. This sort of step hasn't been checked against measurements. Where 17 of our saddles' energies from the gas were set against experiments, mostly for small molecules on silicon and metals, r²SCAN+rVV10 was off by 0.38 eV on average (70% of their mean size), and too low in 16. On the same structures the error was 0.30 eV (55%) in rev-vdW-DF2, 0.28 eV (51%) in RPBE. RPBE has no dispersion term, so can put a state that dispersion binds, as it does a large adsorbed molecule, far too high. The methods' agreement is therefore also counted without it. A value “on a cluster” is a hybrid's on the slab, corrected to the named method on a cluster that is cut from it, and so isn't independent of that hybrid's."}, {"for": ["hydroxylated monoclinic HfO₂(-111), with 2.3 terminal OH and 2.3 bridging OH per nm²"], "about": "Plane-wave PAW DFT on slabs in the DFT code, with no zero-point terms. A learned potential proposed the structures, r²SCAN+rVV10 converged them, and any other method is a single point on those. This sort of step missed our check against measurements. Against 4 measured apparent activation energies, of silanes with silica's OH and of water with Al–CH₃, with zero-point terms added, r²SCAN+rVV10 was off by 0.27 eV on average (31% of their mean size), and too low in 2. On the same structures the error was 0.26 eV (30%) in HSE06-D3(BJ), 0.28 eV (33%) in rev-vdW-DF2, 0.48 eV (56%) in RPBE. Of 5 differences over 0.3 eV between those cases, r²SCAN+rVV10 had the right sign in 3, and was off by 0.45 eV (55%) on average. One reference was measured in supercritical CO₂, and one is our slope through two measured rates. No barrier of a metal precursor, or on a nitride, was checked. As a rough test of energies, one molecule's ligand exchanges in r²SCAN+rVV10 released this share of a whole cycle's measured heat, which includes the film's condensation: 72% for Al₂O₃. RPBE has no dispersion term, so can put a state that dispersion binds, as it does a large adsorbed molecule, far too high. The methods' agreement is therefore also counted without it."}, {"for": ["α-cristobalite SiO₂(101) with 4.9 single silanols per nm²", "β-Si₃N₄(0001) with 6.0 NH₂ and 6.0 NH per nm²"], "about": "Plane-wave PAW DFT on slabs in the DFT code, with no zero-point terms. A learned potential proposed the structures, r²SCAN+rVV10 converged them, and any other method is a single point on those. This sort of step missed our check against measurements. Against 4 measured apparent activation energies, of silanes with silica's OH and of water with Al–CH₃, with zero-point terms added, r²SCAN+rVV10 was off by 0.27 eV on average (31% of their mean size), and too low in 2. On the same structures the error was 0.26 eV (30%) in HSE06-D3(BJ), 0.28 eV (33%) in rev-vdW-DF2, 0.48 eV (56%) in RPBE. Of 5 differences over 0.3 eV between those cases, r²SCAN+rVV10 had the right sign in 3, and was off by 0.45 eV (55%) on average. One reference was measured in supercritical CO₂, and one is our slope through two measured rates. No barrier of a metal precursor, or on a nitride, was checked. As a rough test of energies, one molecule's ligand exchanges in r²SCAN+rVV10 released this share of a whole cycle's measured heat, which includes the film's condensation: 72% for Al₂O₃. RPBE has no dispersion term, so can put a state that dispersion binds, as it does a large adsorbed molecule, far too high. The methods' agreement is therefore also counted without it. A value “on a cluster” is a hybrid's on the slab, corrected to the named method on a cluster that is cut from it, and so isn't independent of that hybrid's."}], "members": [{"member": "Si(100)-(2×1), with one H on each dimer atom", "note": "Its own record lists a doubt.", "r²SCAN+rVV10": -0.38, "HSE06-D3(BJ)": -0.53, "rev-vdW-DF2": -0.36, "RPBE": 0.31, "ωB97M-V on a cluster": -0.49}, {"member": "hydroxylated monoclinic HfO₂(-111), with 2.3 terminal OH and 2.3 bridging OH per nm²", "note": "Its own record lists a doubt. Its largest rise ends at a product far above its lowest.", "r²SCAN+rVV10": -1.7, "HSE06-D3(BJ)": -1.86, "rev-vdW-DF2": -1.33, "RPBE": -0.01, "ωB97M-V": -1.75}, {"member": "α-cristobalite SiO₂(101) with 4.9 single silanols per nm²", "r²SCAN+rVV10": -0.52, "HSE06-D3(BJ)": -0.56, "rev-vdW-DF2": -0.37, "RPBE": 0.43, "ωB97M-V": -0.48}, {"member": "β-Si₃N₄(0001) with 6.0 NH₂ and 6.0 NH per nm²", "r²SCAN+rVV10": -1.04, "HSE06-D3(BJ)": -1.17, "rev-vdW-DF2": -0.86, "RPBE": 0.13, "ωB97M-V on a cluster": -1.11}], "agreement": {"margin": 0.03, "all methods but RPBE and ωB97M-V on a cluster": {"on_each_member's_sign": {"agree": 4, "disagree": 0}, "on_each_pair's_order": {"agree": 5, "disagree": 0, "too_close_to_tell": 1}}, "all methods": {"on_each_member's_sign": {"agree": 0, "disagree": 3, "too_close_to_tell": 1}, "on_each_pair's_order": {"agree": 5, "disagree": 1}}, "HSE06-D3(BJ) against r²SCAN+rVV10": {"on_each_member's_sign": {"agree": 4, "disagree": 0}, "on_each_pair's_order": {"agree": 5, "disagree": 0, "too_close_to_tell": 1}, "mean_difference": -0.12, "mean_absolute_difference_as_percent_of_the_mean_size": 13.2, "mean_absolute_difference_in_changes_between_members_as_percent_of_their_mean_size": 8.5}, "rev-vdW-DF2 against r²SCAN+rVV10": {"on_each_member's_sign": {"agree": 4, "disagree": 0}, "on_each_pair's_order": {"agree": 5, "disagree": 0, "too_close_to_tell": 1}, "mean_difference": 0.18, "mean_absolute_difference_as_percent_of_the_mean_size": 19.8, "mean_absolute_difference_in_changes_between_members_as_percent_of_their_mean_size": 24.1}, "ωB97M-V against r²SCAN+rVV10": {"on_each_member's_sign": {"agree": 2, "disagree": 0}, "on_each_pair's_order": {"agree": 1, "disagree": 0}, "mean_difference": -0.005, "mean_absolute_difference_as_percent_of_the_mean_size": 4.1, "mean_absolute_difference_in_changes_between_members_as_percent_of_their_mean_size": 7.6}, "RPBE against r²SCAN+rVV10": {"on_each_member's_sign": {"agree": 0, "disagree": 3, "too_close_to_tell": 1}, "on_each_pair's_order": {"agree": 5, "disagree": 1}, "mean_difference": 1.12, "mean_absolute_difference_as_percent_of_the_mean_size": 123.6, "mean_absolute_difference_in_changes_between_members_as_percent_of_their_mean_size": 71.9}, "ωB97M-V on a cluster against r²SCAN+rVV10": {"on_each_member's_sign": {"agree": 2, "disagree": 0}, "on_each_pair's_order": {"agree": 1, "disagree": 0}, "mean_difference": -0.09, "mean_absolute_difference_as_percent_of_the_mean_size": 12.7, "mean_absolute_difference_in_changes_between_members_as_percent_of_their_mean_size": 6.1}}}, {"quantity": "the reaction energy, in eV", "methods_and_checks": [{"for": ["Si(100)-(2×1), with one H on each dimer atom"], "about": "Plane-wave PAW DFT on slabs in the DFT code, with no zero-point terms. A learned potential proposed the structures, r²SCAN+rVV10 converged them, and any other method is a single point on those. This sort of step hasn't been checked against measurements. Where 17 of our saddles' energies from the gas were set against experiments, mostly for small molecules on silicon and metals, r²SCAN+rVV10 was off by 0.38 eV on average (70% of their mean size), and too low in 16. On the same structures the error was 0.30 eV (55%) in rev-vdW-DF2, 0.28 eV (51%) in RPBE. RPBE has no dispersion term, so can put a state that dispersion binds, as it does a large adsorbed molecule, far too high. The methods' agreement is therefore also counted without it. A value “on a cluster” is a hybrid's on the slab, corrected to the named method on a cluster that is cut from it, and so isn't independent of that hybrid's."}, {"for": ["hydroxylated monoclinic HfO₂(-111), with 2.3 terminal OH and 2.3 bridging OH per nm²", "hydroxylated α-Al₂O₃(0001), with 15.3 bridging OH per nm²"], "about": "Plane-wave PAW DFT on slabs in the DFT code, with no zero-point terms. A learned potential proposed the structures, r²SCAN+rVV10 converged them, and any other method is a single point on those. This sort of step missed our check against measurements. Against 4 measured apparent activation energies, of silanes with silica's OH and of water with Al–CH₃, with zero-point terms added, r²SCAN+rVV10 was off by 0.27 eV on average (31% of their mean size), and too low in 2. On the same structures the error was 0.26 eV (30%) in HSE06-D3(BJ), 0.28 eV (33%) in rev-vdW-DF2, 0.48 eV (56%) in RPBE. Of 5 differences over 0.3 eV between those cases, r²SCAN+rVV10 had the right sign in 3, and was off by 0.45 eV (55%) on average. One reference was measured in supercritical CO₂, and one is our slope through two measured rates. No barrier of a metal precursor, or on a nitride, was checked. As a rough test of energies, one molecule's ligand exchanges in r²SCAN+rVV10 released this share of a whole cycle's measured heat, which includes the film's condensation: 72% for Al₂O₃. RPBE has no dispersion term, so can put a state that dispersion binds, as it does a large adsorbed molecule, far too high. The methods' agreement is therefore also counted without it."}, {"for": ["α-cristobalite SiO₂(101) with 4.9 single silanols per nm²", "β-Si₃N₄(0001) with 6.0 NH₂ and 6.0 NH per nm²"], "about": "Plane-wave PAW DFT on slabs in the DFT code, with no zero-point terms. A learned potential proposed the structures, r²SCAN+rVV10 converged them, and any other method is a single point on those. This sort of step missed our check against measurements. Against 4 measured apparent activation energies, of silanes with silica's OH and of water with Al–CH₃, with zero-point terms added, r²SCAN+rVV10 was off by 0.27 eV on average (31% of their mean size), and too low in 2. On the same structures the error was 0.26 eV (30%) in HSE06-D3(BJ), 0.28 eV (33%) in rev-vdW-DF2, 0.48 eV (56%) in RPBE. Of 5 differences over 0.3 eV between those cases, r²SCAN+rVV10 had the right sign in 3, and was off by 0.45 eV (55%) on average. One reference was measured in supercritical CO₂, and one is our slope through two measured rates. No barrier of a metal precursor, or on a nitride, was checked. As a rough test of energies, one molecule's ligand exchanges in r²SCAN+rVV10 released this share of a whole cycle's measured heat, which includes the film's condensation: 72% for Al₂O₃. RPBE has no dispersion term, so can put a state that dispersion binds, as it does a large adsorbed molecule, far too high. The methods' agreement is therefore also counted without it. A value “on a cluster” is a hybrid's on the slab, corrected to the named method on a cluster that is cut from it, and so isn't independent of that hybrid's."}], "members": [{"member": "Si(100)-(2×1), with one H on each dimer atom", "note": "Its own record lists a doubt.", "r²SCAN+rVV10": 0.64, "HSE06-D3(BJ)": 0.28, "rev-vdW-DF2": 0.61, "RPBE": 1.08, "ωB97M-V on a cluster": 0.26}, {"member": "hydroxylated monoclinic HfO₂(-111), with 2.3 terminal OH and 2.3 bridging OH per nm²", "note": "Its own record lists a doubt. Its largest rise ends at a product far above its lowest.", "r²SCAN+rVV10": -1.89, "HSE06-D3(BJ)": -2.0, "rev-vdW-DF2": -1.51, "RPBE": -0.5, "ωB97M-V": -1.83}, {"member": "hydroxylated α-Al₂O₃(0001), with 15.3 bridging OH per nm²", "note": "Its own record lists a doubt. Its largest rise ends at a product far above its lowest.", "r²SCAN+rVV10": -0.98, "HSE06-D3(BJ)": -1.13, "rev-vdW-DF2": -0.84, "RPBE": 0.09, "ωB97M-V": -1.0}, {"member": "α-cristobalite SiO₂(101) with 4.9 single silanols per nm²", "r²SCAN+rVV10": -0.22, "HSE06-D3(BJ)": -0.31, "rev-vdW-DF2": -0.17, "RPBE": 0.09, "ωB97M-V": -0.25}, {"member": "β-Si₃N₄(0001) with 6.0 NH₂ and 6.0 NH per nm²", "r²SCAN+rVV10": -0.38, "HSE06-D3(BJ)": -0.58, "rev-vdW-DF2": -0.35, "RPBE": 0.13, "ωB97M-V on a cluster": -0.53}], "agreement": {"margin": 0.03, "all methods but RPBE and ωB97M-V on a cluster": {"on_each_member's_sign": {"agree": 5, "disagree": 0}, "on_each_pair's_order": {"agree": 10, "disagree": 0}}, "all methods": {"on_each_member's_sign": {"agree": 2, "disagree": 3}, "on_each_pair's_order": {"agree": 8, "disagree": 1, "too_close_to_tell": 1}}, "HSE06-D3(BJ) against r²SCAN+rVV10": {"on_each_member's_sign": {"agree": 5, "disagree": 0}, "on_each_pair's_order": {"agree": 10, "disagree": 0}, "mean_difference": -0.182, "mean_absolute_difference_as_percent_of_the_mean_size": 22.1, "mean_absolute_difference_in_changes_between_members_as_percent_of_their_mean_size": 10.8}, "rev-vdW-DF2 against r²SCAN+rVV10": {"on_each_member's_sign": {"agree": 5, "disagree": 0}, "on_each_pair's_order": {"agree": 10, "disagree": 0}, "mean_difference": 0.114, "mean_absolute_difference_as_percent_of_the_mean_size": 15.3, "mean_absolute_difference_in_changes_between_members_as_percent_of_their_mean_size": 16.0}, "ωB97M-V against r²SCAN+rVV10": {"on_each_member's_sign": {"agree": 3, "disagree": 0}, "on_each_pair's_order": {"agree": 3, "disagree": 0}, "mean_difference": 0.00333, "mean_absolute_difference_as_percent_of_the_mean_size": 3.6, "mean_absolute_difference_in_changes_between_members_as_percent_of_their_mean_size": 5.4}, "RPBE against r²SCAN+rVV10": {"on_each_member's_sign": {"agree": 2, "disagree": 3}, "on_each_pair's_order": {"agree": 8, "disagree": 1, "too_close_to_tell": 1}, "mean_difference": 0.744, "mean_absolute_difference_as_percent_of_the_mean_size": 90.5, "mean_absolute_difference_in_changes_between_members_as_percent_of_their_mean_size": 47.9}, "ωB97M-V on a cluster against r²SCAN+rVV10": {"on_each_member's_sign": {"agree": 2, "disagree": 0}, "on_each_pair's_order": {"agree": 1, "disagree": 0}, "mean_difference": -0.265, "mean_absolute_difference_as_percent_of_the_mean_size": 52.0, "mean_absolute_difference_in_changes_between_members_as_percent_of_their_mean_size": 22.5}}}]}